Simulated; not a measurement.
{"material": "amorphous Si₄₆H₂₈N₂₆ at 2.117 g/cm³", "family": "covalent amorphous films", "design": {"base": "Si", "second": "N", "second_percent": 26, "third": "H", "third_percent": 28, "fourth": null, "fourth_percent": 0, "packing": 86}, "nominal_atomic_percent": {"H": 28.0, "N": 26.0, "Si": 46.0}, "method": "One cell of this glass, which learned potentials quenched from the melt and DFT then relaxed. One cell's values scatter about the glass's. Springs hindered gas molecules from forming while it was hot, and where there is Si they also hinder any O from bonding to C or H. The density is an input. So fast a quench leaves far more dangling bonds than a real film has, and the composition may really crystallise or unmix. VASP then calculated the cells in r²SCAN+rVV10 at one k-point, without spin. A cell counts as relaxed if no force is over 0.15 eV/Å. A learned potential proposes how the ions follow a strain or a field, and directions in which it slides are pinned. That can leave one cell's modulus a fifth too high. The moduli are Voigt's averages, an upper bound. Neighbours are counted within 0.4 Å of the sum of their covalent radii but not across four-membered rings, and their means are over the atoms other than hydrogen. The mean bond length averages each kind of bond's median, and leaves out bonds to hydrogen. The formation energy is from the elements' crystals and molecules, whose runs had their own cutoff and k-meshes, with no correction. The electrons' responses are plain r²SCAN's. The spectrum is of independent electrons on a finer mesh, with the empty bands raised by HSE06's shift. The index is at 633 nm, from ε∞ in a finite field, with that spectrum's dispersion. A defect's absorption can pull a cell's index below √ε∞.", "check_against_measurements": {"summary": "Against measurements on deposited films, at their measured densities, this method's mean error, and its root-mean-square error in a change, were: Young's modulus 15% high and 31% (9 cases, and 4 with no value); index 31% high and 76% (10 cases, and 7 with no value); dielectric constant κ 4% low and 23% (13 cases, and 1 with no value). Over amorphous materials of all sorts, they were 1% high and 2% for 50 bond lengths, and 1% high and 13% for 53 coordination numbers. The index did no better than predicting no change. No formation energy or thermal conductivity was compared.", "properties": {"Young's modulus": {"bar": "missed, with an error in a change of 31%, against a bar of 22% and 143% for predicting no change", "least_change_taken_as_resolved": "37%"}, "dielectric constant κ": {"bar": "missed, with an error in a change of 23%, against a bar of 15% and 40% for predicting no change", "least_change_taken_as_resolved": "27%"}, "mean bond length": {"bar": "missed, with an error in a change of 2.7% among films, against a bar of 2% and 22% for predicting no change", "least_change_taken_as_resolved": "4%"}, "mean coordination number": {"bar": "missed, with an error in a change of 13% (15% among films), against a bar of 10% and 69% for predicting no change", "least_change_taken_as_resolved": "17%"}}, "failed": {"refractive index": "an error in a change of 76%, against a bar of 3.5% and 18% for predicting no change"}}, "atoms_in_the_cell": {"H": 35, "N": 33, "Si": 58}, "density_g_per_cm3": 2.117, "youngs_modulus_gpa": 83.214, "mean_coordination": 3.637, "mean_bond_length_angstrom": 1.979, "formation_energy_ev_per_atom": -0.388, "pressure_gpa": -0.165, "bulk_modulus_gpa": 52.024, "shear_modulus_gpa": 33.733, "hse06_gap_between_levels_at_gamma_ev": 1.314, "failures": ["It gave no response to a field. Its ε∞ was very uneven or far too large, as a level in the gap can make it, and is left out."], "structure_from_the_learned_potential": {"cubic_cell_side_angstrom": 11.859, "positions_angstrom": {"H": [[7.949, 10.909, 7.469], [10.893, 3.866, 2.087], [10.286, 4.385, 7.449], [11.781, 11.761, 4.943], [9.734, 4.553, 3.914], [2.256, 5.932, 1.041], [10.378, 9.874, 5.265], [9.607, 7.773, 5.278], [9.897, 8.65, 6.671], [0.173, 6.823, 4.353], [10.275, 6.901, 3.511], [2.852, 11.189, 11.442], [10.129, 11.092, 7.731], [8.22, 10.884, 3.462], [3.653, 5.47, 2.649], [4.401, 6.288, 11.852], [0.211, 2.121, 3.717], [5.941, 6.082, 9.705], [2.443, 8.247, 11.388], [2.602, 5.24, 10.642], [5.613, 10.653, 3.939], [0.152, 3.7, 5.729], [8.32, 5.936, 2.432], [3.227, 2.782, 7.26], [8.581, 1.173, 4.036], [0.338, 10.765, 8.837], [0.473, 7.227, 11.446], [8.056, 2.886, 1.944], [9.285, 1.42, 8.471], [6.382, 7.026, 2.348], [10.592, 2.297, 9.432], [1.389, 3.509, 9.617], [8.363, 4.573, 8.665], [7.139, 6.498, 11.513], [0.607, 7.814, 1.909]], "N": [[3.65, 1.743, 10.645], [10.739, 10.577, 2.805], [1.634, 10.603, 1.797], [3.825, 3.817, 0.637], [9.002, 1.473, 0.053], [10.276, 6.701, 0.92], [11.179, 2.011, 10.213], [11.555, 0.46, 0.643], [4.892, 7.469, 7.927], [10.065, 11.165, 10.382], [9.717, 6.313, 9.945], [8.709, 10.71, 0.895], [3.554, 9.155, 3.215], [7.748, 7.65, 8.43], [9.349, 7.921, 6.242], [0.934, 9.444, 4.248], [11.156, 9.459, 0.396], [8.531, 8.518, 2.524], [2.64, 11.763, 4.054], [4.14, 6.204, 3.141], [8.645, 8.686, 10.896], [2.915, 1.207, 1.466], [0.802, 1.85, 2.942], [11.463, 4.83, 10.815], [1.203, 2.792, 0.207], [4.572, 7.456, 5.156], [10.675, 3.036, 1.542], [10.558, 8.757, 8.933], [4.622, 10.982, 1.545], [5.912, 8.537, 10.382], [8.775, 4.442, 0.074], [11.131, 4.432, 8.036], [6.54, 9.014, 6.371]], "Si": [[2.197, 10.216, 3.393], [0.208, 7.816, 8.816], [6.546, 10.406, 7.447], [2.312, 5.482, 7.026], [6.149, 7.4, 9.09], [5.656, 0.572, 1.445], [7.154, 3.86, 9.163], [5.069, 0.445, 7.186], [2.432, 1.404, 3.148], [7.718, 7.703, 6.667], [10.46, 0.798, 11.189], [3.322, 6.943, 8.48], [7.698, 2.301, 4.471], [2.059, 1.823, 7.392], [5.602, 10.099, 9.579], [7.822, 1.645, 8.633], [9.142, 7.842, 9.465], [1.242, 7.781, 4.698], [4.905, 8.456, 6.467], [0.643, 3.857, 7.132], [6.822, 8.394, 2.023], [6.051, 4.184, 7.081], [7.107, 8.221, 11.569], [7.797, 0.239, 0.395], [8.986, 4.132, 5.156], [10.03, 5.553, 11.488], [6.774, 0.191, 10.16], [0.164, 1.984, 1.372], [9.098, 2.952, 0.914], [10.747, 10.503, 8.929], [9.346, 6.978, 2.377], [7.227, 5.617, 5.566], [5.081, 9.877, 2.783], [4.014, 4.316, 5.942], [3.093, 9.961, 6.817], [5.065, 5.877, 4.611], [6.719, 1.988, 6.598], [11.394, 10.449, 4.391], [3.148, 0.369, 5.697], [5.338, 1.62, 11.218], [3.931, 2.474, 4.514], [11.182, 5.637, 9.277], [9.076, 10.183, 2.498], [3.357, 0.868, 9.138], [2.211, 8.463, 9.932], [1.616, 7.925, 6.95], [2.995, 11.393, 1.019], [3.409, 7.585, 3.891], [0.37, 3.31, 10.667], [3.317, 10.378, 9.115], [3.25, 5.368, 0.102], [5.556, 3.471, 0.839], [9.641, 9.926, 11.533], [11.61, 7.81, 0.707], [11.796, 10.771, 1.403], [5.775, 2.336, 3.043], [7.135, 4.727, 11.394], [2.863, 2.41, 0.219]]}}, "structure_relaxed_by_dft": {"cubic_cell_side_angstrom": 11.859, "positions_angstrom": {"H": [[7.971, 10.916, 7.524], [10.898, 3.867, 2.082], [10.263, 4.372, 7.442], [11.807, 11.759, 4.937], [9.722, 4.556, 3.942], [2.201, 5.892, 1.073], [10.386, 9.865, 5.278], [9.691, 7.74, 5.292], [9.953, 8.661, 6.666], [0.17, 6.818, 4.311], [10.321, 6.942, 3.473], [2.868, 11.182, 11.424], [10.113, 11.092, 7.721], [8.22, 10.88, 3.496], [3.634, 5.42, 2.694], [4.368, 6.307, 0.036], [0.215, 2.14, 3.704], [6.01, 6.06, 9.682], [2.459, 8.226, 11.378], [2.594, 5.231, 10.661], [5.636, 10.654, 3.955], [0.195, 3.748, 5.695], [8.313, 5.902, 2.477], [3.244, 2.834, 7.327], [8.597, 1.183, 4.026], [0.346, 10.796, 8.857], [0.448, 7.217, 11.411], [8.048, 2.91, 1.996], [9.268, 1.409, 8.456], [6.376, 7.013, 2.357], [10.52, 2.299, 9.462], [1.365, 3.496, 9.59], [8.339, 4.632, 8.728], [7.172, 6.601, 11.505], [0.566, 7.771, 1.901]], "N": [[3.684, 1.759, 10.649], [10.741, 10.54, 2.803], [1.63, 10.616, 1.791], [3.823, 3.81, 0.658], [8.978, 1.451, 0.099], [10.226, 6.688, 0.898], [11.129, 2.016, 10.229], [11.541, 0.456, 0.65], [4.909, 7.475, 7.898], [10.044, 11.166, 10.383], [9.705, 6.318, 9.929], [8.703, 10.692, 0.913], [3.559, 9.157, 3.187], [7.757, 7.663, 8.407], [9.384, 7.949, 6.232], [0.938, 9.43, 4.224], [11.145, 9.449, 0.386], [8.508, 8.499, 2.539], [2.638, 11.767, 4.041], [4.149, 6.184, 3.111], [8.634, 8.696, 10.887], [2.907, 1.213, 1.463], [0.821, 1.887, 2.932], [11.427, 4.816, 10.801], [1.2, 2.774, 0.182], [4.597, 7.483, 5.104], [10.676, 3.046, 1.522], [10.568, 8.76, 8.94], [4.628, 11.028, 1.571], [5.904, 8.525, 10.373], [8.729, 4.401, 0.043], [11.13, 4.46, 8.009], [6.563, 9.033, 6.364]], "Si": [[2.201, 10.224, 3.384], [0.224, 7.812, 8.801], [6.57, 10.408, 7.468], [2.331, 5.427, 7.097], [6.164, 7.391, 9.067], [5.654, 0.619, 1.472], [7.134, 3.844, 9.122], [5.053, 0.424, 7.219], [2.451, 1.425, 3.148], [7.748, 7.72, 6.641], [10.434, 0.792, 11.203], [3.312, 7.009, 8.418], [7.738, 2.314, 4.5], [2.088, 1.85, 7.393], [5.618, 10.083, 9.573], [7.803, 1.63, 8.608], [9.139, 7.854, 9.454], [1.245, 7.771, 4.662], [4.921, 8.468, 6.431], [0.627, 3.832, 7.126], [6.808, 8.389, 2.019], [6.038, 4.185, 7.054], [7.101, 8.216, 11.562], [7.786, 0.212, 0.408], [9.045, 4.13, 5.231], [9.98, 5.533, 11.467], [6.776, 0.172, 10.171], [0.167, 1.987, 1.366], [9.082, 2.942, 0.944], [10.748, 10.514, 8.927], [9.33, 6.961, 2.381], [7.258, 5.623, 5.565], [5.085, 9.893, 2.792], [4.014, 4.36, 5.881], [3.11, 9.976, 6.781], [5.112, 5.897, 4.585], [6.689, 1.971, 6.581], [11.403, 10.442, 4.392], [3.153, 0.372, 5.691], [5.36, 1.634, 11.235], [3.939, 2.457, 4.552], [11.172, 5.641, 9.273], [9.068, 10.164, 2.523], [3.37, 0.88, 9.127], [2.212, 8.476, 9.922], [1.624, 7.897, 6.917], [2.996, 11.406, 1.01], [3.424, 7.577, 3.846], [0.35, 3.302, 10.653], [3.328, 10.388, 9.098], [3.227, 5.365, 0.137], [5.529, 3.492, 0.976], [9.63, 9.925, 11.53], [11.577, 7.788, 0.686], [11.792, 10.757, 1.398], [5.797, 2.341, 3.119], [7.064, 4.601, 11.405], [2.861, 2.406, 0.217]]}}, "run_times": ["melt and quenches on learned NEPs in LAMMPS, and an anneal on PET-MAD-S 1.6, 6 runs (122 to 126 atoms): 8,137 to 10,302 s each on 4 vCPUs (AMD EPYC).", "r²SCAN+rVV10 relaxation in VASP, 6 runs (122 to 126 atoms): 497 to 2,784 s each on 16 vCPUs (AMD EPYC, Intel Xeon).", "r²SCAN response to a field in VASP, 4 runs (122 to 126 atoms): 1,064 to 2,047 s each on 16 vCPUs (AMD EPYC, Intel Xeon).", "r²SCAN+rVV10 force constants in VASP, 4 runs (122 to 126 atoms): 581 to 1,123 s each on 16 vCPUs (AMD EPYC, Intel Xeon).", "r²SCAN+rVV10 elastic constants in VASP, 6 runs (122 to 126 atoms): 1,141 to 2,626 s each on 16 vCPUs (AMD EPYC, Intel Xeon).", "HSE06 levels in VASP, 4 runs (122 to 126 atoms): 110 to 156 s each on 16 vCPUs (AMD EPYC, Intel Xeon).", "r²SCAN optical spectrum in VASP, 4 runs (122 to 126 atoms): 651 to 954 s each on 16 vCPUs (AMD EPYC).", "r²SCAN response to a field in VASP (again, by damped steps, as the Born charges had missed their sum rule) (122 atoms): 4,852 s on 16 vCPUs (AMD EPYC)."]}